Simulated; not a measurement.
{"formula": "Ca3BN3", "space_group": "P4/mmm", "property": "point defect", "of": {"defect": "interstitial N"}, "method": {"name": "HSE06 supercell at one k-point, with the atoms held where r²SCAN left them after a search in PBEsol, and corrected for its size", "program": "VASP 6.6.1, with our DFT code for the band gap and the permittivities, and pydefect 0.10.1 for the correction", "known_error": "This sort of defect wasn't checked systematically, but donors' levels deeper than 0.1 eV were 0.3 eV from measured ones on average, and anion vacancies' 0.5 eV; it binds localised holes less deeply than our study in r²SCAN, by up to 2 eV in the widest gaps."}, "notes": ["Charges from +1 to −3 were calculated, in a supercell of 56 atoms whose images lie 10.0 Å apart. There, at one mean-value k-point, away from Γ, VASP relaxed 18 defect structures with PBEsol, and then, with r²SCAN, the best at each charge that the defect held. A relaxation stops, often at its first step in the second functional, once it is predicted to gain under 4 meV more in the first or 8 meV in the second, and that gain is counted. One that runs out of steps may have up to 50 meV left. The size correction (after Kumagai and Oba) uses a static permittivity of 14.7 to 16.2 by axis.", "VASP then ran HSE06 on six of the defect's structures and on the perfect cell, with the atoms held. Those are the states that were stable in r²SCAN or might become so, and the hybrid hasn't tested any other charge. The valence-band top is the perfect cell's highest level, moved by r²SCAN's step from its k-point to the true top, and the gap of 1.3 eV is HSE06's by our DFT code.", "Each charge's spin was chosen at a k-point that splits degenerate levels, and in PBEsol unless another came close there, so a higher one may be the true one. Only its likeliest places were calculated, so a lower one may have been missed. Only the nearest neighbours are listed, so longer bonds may be left out."], "caution": "Some of these results are doubtful; see the notes after them.", "structure": {"cell": {"a": 3.548, "c": 8.108}, "sites": [["Ca", "1a", 0, 0, 0], ["Ca", "2h", 0.5, 0.5, 0.2771], ["B", "1b", 0, 0, 0.5], ["N", "1c", 0.5, 0.5, 0], ["N", "2g", 0, 0, 0.334]], "relaxed_in": "r²SCAN", "starting_structure": "a measured one from the Crystallography Open Database"}, "values": {"host_band_gap_eV": 1.33, "stable_charges": [1, 0, -1, -3], "transition_levels": [{"charges": "+1/0", "above_valence_band_eV": 0.61, "below_conduction_band_eV": 0.72}, {"charges": "0/-1", "above_valence_band_eV": 0.82, "below_conduction_band_eV": 0.51}, {"charges": "-1/-3", "above_valence_band_eV": 0.93, "below_conduction_band_eV": 0.4}]}, "ground_state": {"method": "r²SCAN", "program": "our DFT code", "energy_above_hull_meV_per_atom": 0, "magnetic_order": "none"}, "notes_on_the_results": {"notes": ["As the Fermi level rises through the gap, the defect's charge goes from +1 to 0, then −1, then −3. (+1/0) lies 0.61 eV above the valence-band top and 0.72 eV below the conduction-band bottom. (0/−1) lies 0.82 eV above the valence-band top and 0.51 eV below the conduction-band bottom. (−1/−3) lies 0.93 eV above the valence-band top and 0.40 eV below the conduction-band bottom. It takes more than one electron at once (negative U), and there the charge −2 lies 0.14 eV higher.", "Counting from the valence-band top, the study from r²SCAN's energies, in the same gap, has (+1/0) at 0.48 eV; (0/−1) at 0.70 eV; (−1/−2) at 0.98 eV; (−2/−3) at 1.03 eV. That study's energy at a charge of −2 isn't plain r²SCAN's, whose self-interaction tends to spread a carrier. The trapped hole's energy is taken from its orbital, as calculated in the same structure without that carrier.", "At a charge of −3, it has 2 B at 1.47 Å. At a charge of −1, it has 1 N at 1.35 Å. At a charge of 0, with one unpaired electron and 80% of the atoms' spin on two N, it has 1 N at 1.29 Å. At a charge of +1, with two unpaired electrons and 84% of the atoms' spin on two N, it has 1 N at 1.24 Å.", "With self-interaction taken out, the study in r²SCAN traps a hole 1.03 eV from the valence-band top, at a charge of −2. Methods can differ by half an eV or more on such a carrier, even on one structure.", "In r²SCAN another spin lay about as low at a charge of +1. The hybrid wasn't run with that spin, so such a charge may be more stable than it seems here.", "The charge 0 is stable by only 0.10 eV, which is within this method's error, so it may not be stable at all.", "The remaining notes are on the crystal's structure and ground state.", "At its size, the gap in r²SCAN is typically 20 to 40% too narrow, by our tests, and can be under half the real one."]}, "run_times": {"this_property": ["Our DFT code, r²SCAN single point (7 atoms, 100 k-points): 6 s on 4 vCPUs (AMD EPYC).", "Our DFT code, HSE06 single point (7 atoms, 144 k-points): 15 s on 16 vCPUs (AMD EPYC).", "Our DFT code, r²SCAN single point with band energies (7 atoms, 216 k-points, bands at 4 k-points): 6 s on 4 vCPUs (AMD EPYC).", "Our DFT code, r²SCAN DFPT Γ-point phonons, permittivity and Born charges with their ground state (7 atoms, 216 k-points, further k-points of its own for the field's response): 26 s on 16 vCPUs (AMD EPYC).", "pydefect, finite-size charge corrections, 31 runs: 2 to 5 s each on 4 vCPUs (AMD EPYC), summing to 82 s.", "Its runs, timed or not, include those on the perfect crystal, and the semilocal search for the defect's structures."]}}